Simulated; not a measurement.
{"formula": "LaCuTeS", "space_group": "P2_1/c", "property": "surface energy and band edges", "of": {"face": "(0 1 0)", "termination": "S, with Cu at 0.57 Å beneath it as cut"}, "method": {"name": "r²SCAN on a slab, with HSE06 for the band edges that are marked so", "program": "dft", "known_error": "In our tests on ten faces, ionisation energies were on average 0.4 eV off in HSE06 and 0.8 in r²SCAN, and up to 1.1 and 1.7 too low (MgO), and seven faces' affinities 0.3 and 0.4 eV off on average, and up to 0.9 and 1.2; the surface energy is untested."}, "notes": ["Those differ slightly, which adds to the error of any difference between the runs, and can by itself fail a check.", "The cut breaks 8.2 La–S (2.92 to 3.04 Å), 4.1 Cu–Te (2.65 Å) and 4.1 La–Te (3.26 Å) bonds per nm², for the two new faces together.", "The slab is bare and stoichiometric. A learned potential (PET-OMat) chose its cut and starting positions, from which r²SCAN relaxed it, with its middle held. A reconstruction may have been missed.", "The remaining notes are on the crystal's structure and ground state.", "r²SCAN puts Cu's and Ag's filled d levels too high, so such a compound's gap is typically 0.6 to 1.1 eV too narrow, and can close.", "With spin–orbit coupling a gap in r²SCAN is usually too narrow, so it needn't be nearer the real one than the gap without."], "structure": {"cell": {"a": 6.514, "b": 7.792, "c": 7.512, "beta": 94.69}, "sites": [["La", "4e", 0.1428, 0.0292, 0.2765], ["Cu", "4e", 0.4289, 0.6541, 0.4564], ["Te", "4e", 0.3805, 0.1088, 0.7228], ["S", "4e", 0.0948, 0.7277, 0.4999]], "relaxed_in": "r²SCAN", "starting_structure": "a measured one from the Crystallography Open Database", "slab": {"atoms": 48, "thickness_A": 23.4, "surface_cell": {"a": 6.51, "b": 7.51, "gamma": 94.7}}}, "values": {"surface_energy_J_per_m2": 0.77, "ionisation_energy_eV": 5.16, "electron_affinity_eV": 4.47, "ionisation_energy_hse06_eV": 5.52, "electron_affinity_hse06_eV": 4.46, "gap_at_face_eV": 0.68, "tensile_surface_stress_averaged_over_directions_N_per_m": 0.6, "outer_atoms_move_out_from_slab_middle_A": {"S": -0.16}}, "ground_state": {"method": "r²SCAN", "program": "dft", "energy_above_hull_meV_per_atom": 0, "magnetic_order": "none"}, "notes_on_the_results": {"notes": ["The values leave out spin–orbit coupling, which takes the crystal's gap from 0.68 to 0.54 eV, and can move both band edges.", "Another cut of this face gives 0.83 J/m²."]}, "run_times": {"this_property": ["The learned potential PET-OMat, first guess at the structure, which DFT may not use (16 atoms): 11 s on 4 vCPUs (AMD EPYC).", "The learned potential PET-OMat, screening and relaxations of candidate slabs, 3 runs (at most 128 atoms): from 73 s (1 face) to 7.6 min (14 faces) on 16 vCPUs (AMD EPYC), summing to 10 min.", "r²SCAN relaxation in a fixed cell, 10 runs (cell with vacuum): from 36 s (32 atoms, 12 k-points, 5 steps) to 2.3 min (80 atoms, 9 k-points, 7 steps) on 16 vCPUs (AMD EPYC), summing to 9.4 min.", "r²SCAN single point, 16 runs: from 9 s (16 atoms, 100 k-points) to 66 s (80 atoms, 9 k-points, cell with vacuum) on 16 vCPUs (AMD EPYC), summing to 7.2 min.", "r²SCAN single point, 2 runs: 35 s (16 atoms, 72 k-points) and 41 s (32 atoms, 9 k-points, cell with vacuum) on 4 vCPUs (AMD EPYC).", "r²SCAN single point with band energies, 5 runs (cell with vacuum): from 58 s (48 atoms, 15 k-points, bands at 17 k-points) to 3.0 min (80 atoms, 9 k-points, bands at 14 k-points) on 16 vCPUs (AMD EPYC), summing to 8.3 min.", "r²SCAN single point with band energies, 2 runs (16 atoms, bands at 1 k-point): 26 s (48 k-points) and 26 s (54 k-points) on 4 vCPUs (AMD EPYC).", "HSE06 single point (16 atoms, 48 k-points): 30 s on 32 vCPUs (AMD EPYC).", "HSE06 single point (16 atoms, 48 k-points): 2.9 min on 32 vCPUs (AMD EPYC).", "HSE06 single point, 5 runs (cell with vacuum): from 76 s (32 atoms, 9 k-points) to 2.2 min (32 atoms, 6 k-points) on 16 vCPUs (AMD EPYC), summing to 9.3 min.", "Together these used 14 vCPU-hours.", "These runs were for 5 cuts of its faces together."]}}